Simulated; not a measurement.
{"formula": "SrCu5In2", "space_group": "Immm", "property": "optical response and colour of a metal", "method": {"name": "r²SCAN", "program": "dft", "known_error": "In our tests on 21 metals, its reflectance near 633 nm missed the measured one by 4 percentage points in the median, but by 19 to 28 in copper, TiN and AuAl₂, and in an earlier test by 38 in VN."}, "notes": ["The spectrum is that of independent particles, without local fields or spin–orbit coupling. The free electrons' damping isn't calculated, but taken as 0.1 eV. The transitions between bands are smeared by 0.1 eV, and their lifetimes, which would smooth peaks and dips, are left out.", "A reflectance is a flat surface's at normal incidence, and the colour is that of its mirror reflection in daylight. They and ε are means over polarisations. The film is free-standing and has that mean ε, and the sunlight is AM1.5G. The sphere is far smaller than the wavelength, and a value for a range is a mean over photon energy.", "r²SCAN puts the filled d bands of Cu too high, so any transitions from them begin too low, in a true metal by some tenths of an eV.", "The lowest plasmon is taken as the first energy at which ε₁ rises through zero with an ε₂ under 2, or under 5 if that zero is sharp. The strongest peak of energy loss can lie far higher. Over 8 eV ε₁ often grazes zero, so the plasmon can be many eV wide, and another zero could have counted. Its energy hasn't been tested against measurement."], "values": {"unscreened_plasma_energy_of_free_electrons_eV": 5.7, "least_unscreened_plasma_energy_over_polarisations_eV": 5.33, "polarisation_of_plasmon_and_onset": "none, as they are those of the mean ε", "lowest_plasmon_eV": 11.13, "interband_onset_eV": null, "reflectance_percent": {"450 nm": 57, "550 nm": 74, "633 nm": 79, "650 nm": 79}, "permittivity_at_633_nm": {"ε1": -17, "ε2": 11}, "interband_ε2": {"0.5 eV": 85, "0.75 eV": 59, "1 eV": 48, "1.25 eV": 32, "1.5 eV": 20, "2 eV": 9.7, "3 eV": 7.2, "5 eV": 4.3}, "plasmonic_quality_−ε1/ε2_at_633_nm": 1.6, "colour_CIELAB": {"L*": 89, "a*": 0, "b*": 13, "C*": 13}, "sunlight_absorbed_by_an_opaque_piece_percent": 25, "daylight_through_a_10_nm_film_percent": 39, "width_of_hyperbolic_range_eV": 0.0, "absorption_of_a_small_sphere_in_water_um2_per_um3": {"400 to 700 nm": 25, "700 to 1350 nm": 2.8}, "mean_interband_ε2_from_800_to_2500_nm": 46}, "structure": {"cell": {"a": 4.009, "b": 6.683, "c": 10.998}, "sites": [["Sr", "2a", 0, 0, 0], ["Cu", "2d", 0.5, 0, 0.5], ["Cu", "8l", 0, 0.1773, 0.3882], ["In", "4j", 0.5, 0, 0.255]], "relaxed_in": "r²SCAN", "starting_structure": "a guess, made by putting other elements into a known structure and scaling its cell"}, "ground_state": {"method": "r²SCAN", "program": "dft", "energy_above_hull_meV_per_atom": 187, "magnetic_order": "none"}, "notes_on_the_results": {"notes": ["The free electrons' plasma energy is 5.70 eV (5.9 along a, 5.9 along b and 5.3 along c). With the transitions between bands, the lowest plasmon lies at 11.13 eV, where the mean ε₁ rises through zero and ε₂, with the free electrons' part, is 0.96.", "The mean ε₂ of the transitions between bands is already over 1 at 0.3 eV, the lowest energy that is looked at, so no onset is given. A clear window, in which it stays under 1 just above the plasmon, is looked for only where the plasmon lies under 5 eV.", "At 633 nm, depending on the polarisation, it reflects 79% along a, 81% along b and 76% along c, a contrast of 5 points.", "The absorption of a small sphere of it in water has no strong, clear peak between 0.5 and 5 eV, but rises to 114 μm² per μm³ by 5 eV. The sphere's plasmon needs ε₁ near −3.5 and a small ε₂."]}, "run_times": {"this_property": ["r²SCAN single point with independent-particle optics (8 atoms, 384 k-points, 117 bands, k·p interpolation between the k-points): 86 s on 4 vCPUs (AMD EPYC)."]}}